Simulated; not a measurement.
{"fragment": "CF3C(O)CCO", "formula": "C4O2F3", "face": "Ir(211)", "about": "Part of a network of reactions for the thermal atomic layer deposition of Ir on itself. The slab was cut from the crystal at rev-vdW-DF2's lattice (a = 3.859 Å), and is 8.5 Å thick, with its lowest 50% of atoms held. It has (111) terraces three atoms wide, between (100) steps. In rev-vdW-DF2's tests of this slab with Cl, CO and an adatom, a finer k-mesh than the energies' moved an energy of adsorption by up to 0.008 eV (0.4%), a wider cell (where the site was the same) by 0.009 eV (0.5%), and more held layers by 0.02 eV (1.2%), where the percentages are of those energies' mean size.", "method": "Plane-wave PAW DFT. rev-vdW-DF2 made the structures and vibrations, from starts that learned potentials proposed, and r²SCAN+rVV10, optB88-vdW and RPBE are single points on those structures. optB88-vdW is close kin to rev-vdW-DF2, so their agreement shows little, and RPBE has no dispersion, so it binds large fragments too weakly. A star marks what is adsorbed. Each fragment is alone in its cell on a clean face, where a film that grows is crowded and rough. Energies are electronic, with no zero-point energy unless they say so. The slab is Ir72, with its lowest 36 atoms held, in a cell of 1.09 nm² by 27.5 Å, with a dipole correction. Its k-mesh is 2×2 shifted for structures and 3×3 shifted for energies, which are extrapolated from a Gaussian smearing of 0.2 eV. Each energy had a search for lower electronic states. rev-vdW-DF2's also tested for a magnet, and the other methods have spin only where it found one. Free molecules and solids were relaxed in rev-vdW-DF2 too, in cells and meshes of their own, and each method has one cutoff for them and the slab. Atoms count as bonded within 1.22 times the sum of their covalent radii plus 0.1 Å, and hollows of different stacking aren't told apart. Wavenumbers are with the slab held still, so by the reduced mass the stretch of a bond to one of its atoms is too low, by up to about half where that atom is much the lighter.", "search": "The learned potential PET-MAD relaxed 112 starts, which were made by docking it at random sites. It then tried 96 changes to the lowest. Another learned potential relaxed 144 more starts. DFT relaxed 5 of the proposed structures.", "known_errors": ["Against 9 binding energies of H, O and small molecules on Ru, Rh and Ir, derived from measurements, the mean absolute error was 0.33 eV (29% of the mean size) in rev-vdW-DF2, 0.49 (43%) in r²SCAN+rVV10, 0.33 (29%) in optB88-vdW and 0.29 (25%) in RPBE. In rev-vdW-DF2, all of them were too strong. RPBE's error is mostly that of NH₃ and two alkanes, which it binds too weakly or not at all. In rev-vdW-DF2, 7 differences between them of over 0.2 eV (0.61 on average) were 25% off, and 100% had the right sign. So rev-vdW-DF2 missed our pass mark (0.2 eV and 25%, with differences under 50% off and 85% right in sign). Trends between faces are barely tested. No measured case had a halogen, a precursor or a large ligand, or was on Mo or a compound.", "A random 75 early fragments were searched again, about three times as hard and from another seed. In rev-vdW-DF2 that found a state over 0.1 eV lower (3% of a mean formation energy) in 6 of them, by at most 0.8 eV. The larger ones among them had had about 50 to 65 starts on PET-MAD, where later ones have 112."], "first_starts_that_became_something_else_on_PET-MAD": {"CC(CF3)O* + CO*": 2, "CFC(O)CCO* + 2 F*": 1, "CCC(CF3)O* + O*": 1}, "formation_energy_eV": {"reaction": "2 H2O(g) + 4 CH4(g) + 3 HF(g) → CF3C(O)CCO* + 11.5 H2(g)", "rev-vdW-DF2": 6.14, "r²SCAN+rVV10": 6.55, "optB88-vdW": 6.04, "RPBE": 8.38, "range": "2.34 eV, 35% of their mean size (0.51 eV without RPBE)", "signs": "agree"}, "in_rev-vdW-DF2": {"bonded": "O to 1 Ir (×2); C to 1 Ir; C to 2 Ir", "bonds_to_the_slab_Å": {"O1–Ir(s)": [2.16], "C2–Ir(s)": [2.01], "C3–Ir(s)": [2.15, 2.15], "O5–Ir(s)": [2.1]}, "own_bonds_Å": {"O1–C2": 1.26, "C2–C3": 1.44, "C3–C4": 1.43, "C4–O5": 1.27, "C4–C6": 1.53, "C6–F7": 1.35, "C6–F8": 1.34, "C6–F9": 1.35}, "bader_charge_e": -0.76, "bader_charges_e": {"O1": -1.02, "C2": 0.72, "C3": -0.22, "C4": 0.82, "O5": -1.02, "C6": 1.79, "F7": -0.61, "F8": -0.62, "F9": -0.61}, "work_function_eV": {"clean": 5.53, "with_it": 5.72}, "d_band_centre_of_the_bonded_atoms_when_clean_eV": -2.12, "largest_move_of_a_slab_atom_Å": 0.14, "wavenumbers_cm-1": "20 43 74 130 145 167 212 259 308 321 377 445 464 490 547 569 647 681 757 792 1013 1080 1134 1178 1312 1419 1476", "poses_and_their_eV_above_it_on_the_structures_mesh": [["O to 1 Ir (×2); C to 1 Ir; C to 2 Ir", 0.0], ["O to 1 Ir (×2); C to 1 Ir (×2)", 0.23], ["C to 1 Ir; O to 1 Ir", 0.32], ["C to 1 Ir; C to 2 Ir; O to 1 Ir", 0.32]], "structure_Å": "O1 0.00 0.00 1.48; C2 0.62 0.76 0.70; C3 1.52 1.86 0.91; C4 2.03 2.49 2.09; O5 2.83 3.47 2.02; C6 1.63 2.02 3.49; F7 1.98 0.73 3.66; F8 2.21 2.75 4.45; F9 0.28 2.11 3.64; Ir(s) -1.03 -1.26 0.07; Ir(s) 0.44 0.54 -1.29; Ir(s) 2.94 1.43 -0.65; Ir(s) 0.81 3.17 -0.65; Ir(s) 3.30 4.04 0.05"}, "run_times": ["a search for a fragment's poses with the learned potential PET-MAD (81 atoms): 828 s on 16 vCPUs (Intel Xeon).", "relaxations with a learned potential, and not DFT (81 atoms): 31 s on one shared H100.", "rev-vdW-DF2 relaxation of a slab, 6 runs (72 to 81 atoms): 37 to 294 s each on 16 vCPUs (AMD EPYC, Intel Xeon).", "rev-vdW-DF2 single point on a slab, with a search for lower electronic states, 3 runs (72 to 81 atoms): 43 to 921 s each on 16 vCPUs (AMD EPYC, Intel Xeon).", "r²SCAN+rVV10 single point on a slab, with a search for lower electronic states, 2 runs (72 to 81 atoms): 302 to 373 s each on 16 vCPUs (AMD EPYC, Intel Xeon).", "optB88-vdW single point on a slab, with a search for lower electronic states, 2 runs (72 to 81 atoms): 74 to 76 s each on 16 vCPUs (AMD EPYC).", "RPBE single point on a slab, with a search for lower electronic states, 2 runs (72 to 81 atoms): 53 to 66 s each on 16 vCPUs (AMD EPYC).", "rev-vdW-DF2 force constants of an adsorbate by finite differences in the DFT code, 2 runs (81 atoms): 531 to 780 s each on 16 vCPUs (AMD EPYC)."]}